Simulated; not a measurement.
{"formula": "SrTiSiO5", "space_group": "C2/c", "property": "refractive index and optical absorption", "method": {"name": "r²SCAN by independent particles, moved to HSE06's gap, without excitons, local fields, phonons or spin–orbit coupling", "program": "dft", "known_error": "In our tests on 54 crystals with direct gaps over 1.2 eV, it missed the refractive index measured below the gap by 3% on average, while Abbe numbers were about a quarter too high, and absorption near the edge was often only half the measured."}, "notes": ["The onsets share the error of HSE06's gap. In our tests on 35 oxides of early transition metals to which it gave over 4 eV, HSE06's gap was always wider than the measured one, mostly an edge of absorption, by 1.0 eV on average.", "Coordinates of k are in the reciprocal axes of the conventional cell.", "The remaining notes are on the crystal's structure and ground state.", "In a wide-gap oxide of Ti, V, Nb, Ta, Mo or W, the gap in r²SCAN is typically 0 to 15% below the measured edge of absorption, by our tests."], "structure": {"cell": {"a": 6.701, "b": 8.917, "c": 7.115, "beta": 113.64}, "sites": [["Sr", "4e", 0, 0.3314, 0.25], ["Ti", "4a", 0, 0, 0], ["Si", "4e", 0, 0.6858, 0.25], ["O", "4e", 0, 0.0611, 0.25], ["O", "8f", 0.0929, 0.2091, 0.6133], ["O", "8f", 0.1892, 0.4262, 0.9047]], "relaxed_in": "r²SCAN", "starting_structure": "a calculated one from the Alexandria database"}, "values": {"refractive_index_at_long_wavelengths": 1.95, "electronic_permittivity": 3.79, "refractive_index_at_589_nm": 2.0, "refractive_index_at_589_nm_by_polarisation": {"perpendicular to the bc plane": 1.92, "along b": 1.94, "along c": 2.12}, "birefringence_at_long_wavelengths": 0.177, "birefringence_at_589_nm": 0.204, "abbe_number": 25, "onset_of_direct_absorption_at_1_per_μm_eV": 4.67, "onset_above_band_gap_eV": 0.15, "onset_of_direct_absorption_at_10_per_μm_eV": 4.78, "direct_absorption_at_589_nm_per_μm": 0, "efficiency_of_an_ideal_solar_cell_0.5_μm_thick_by_direct_absorption_percent": 0.0}, "ground_state": {"method": "r²SCAN", "program": "dft", "energy_above_hull_meV_per_atom": 4, "magnetic_order": "none"}, "notes_on_the_results": {"notes": ["Every transition is moved up by 1.20 eV, which makes the least direct gap 4.61 eV, as in HSE06. The band gap in HSE06 is 4.52 eV, and without phonons nothing is absorbed between the two.", "The transition across r²SCAN's least direct gap, at a point near k = (0.35, 0, −0.03), is forbidden or nearly so: its Kane energy 2|p|²/m is under 0.01 eV. The first transition at that point whose mean Kane energy is 1 eV or more lies 0.60 eV higher.", "Some polarisation reaches 1 per μm at 4.66 eV, and at 4.79 eV all of them do, a spread of 0.13 eV. The first polarisation lies at 32° from a and the last along b, 90° apart.", "Up to 12 eV, the mean ε₂, smoothed, has peaks of 6.4 at 5.3 eV, 2.4 at 8.0 eV and 3.4 at 11.2 eV."]}, "run_times": {"this_property": ["HSE06 single point with band energies (16 atoms, 30 k-points, bands at 7 k-points): 20 s on 16 vCPUs (AMD EPYC).", "r²SCAN single point with independent-particle optics, 2 runs (16 atoms, 100 k-points): 21 s (1 k-point for the optics, 45 empty bands) and 9.2 min (65 empty bands) on 4 vCPUs (AMD EPYC).", "Together these used 44 vCPU-minutes."]}}